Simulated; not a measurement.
{"film": "amorphous In–Ga–Zn oxide (In:Ga:Zn = 2:3:1)", "defect": "an oxygen vacancy", "method": "Plane-wave PAW DFT in VASP 6.6.1, with the potentials In_d, Ga_d_GW, Zn, O and H, at 450 eV, in a periodic amorphous cell of about 72 metal atoms, made self-consistent at the one k-point (¼, ¼, ¼). Each run begins with a rough one in PBEsol, which in a charged cell gives a BRMIX warning, as it starts from neutral atoms. Every run is a single point at a structure that r²SCAN relaxed in our DFT code, in a cell that a learned potential had quenched. A defect's structure is a minimum from a search about one site. It needn't be the lowest there, nor its charge the stable one. The cell has one defect for about 100 O, and a uniform background cancels any charge. Its O are matched to the perfect film's by the least movement, which also names any vacant site, and a distance from the defect is from the nearest of that site and its H. r²SCAN and LAK are meta-GGAs, and HSE06 is a screened hybrid. A shift is a core electron's binding energy, as XPS sees it, less its element's mean in the perfect cell. An initial-state shift has no hole, and is that of the depth of r²SCAN's 1s level, for the metals too. A shift with the hole comes from the cost in total energy of taking an electron from one atom's O 1s, In 3d, Ga 2p or Zn 2p shell and out of the cell, while the valence electrons relax, without spin, and the atoms and the other core electrons are held. That cost less the 1s level's depth is set against its mean over eight O, or two atoms of that metal, drawn at random from the perfect cell, and the difference is added to the initial-state shift. A defect's cell is aligned with the perfect one on the levels of the half of the atoms that lie furthest from the defect. The atoms described are any hydroxyl's O, the nearest metal to any H on metal and, where electrons are trapped, the nearby metal or pair of metals whose spheres gain most s electrons in r²SCAN. Beside an H, those must also match the metals that hold the electrons in our DFT code. If that leaves no O or no metal, the most changed one is added, which is that within 4 Å whose 1s level the defect moves most, up or down. In, Ga and Zn count as bonded to O within 2.65, 2.35 and 2.5 Å, and to H within 2.45, 2.2 and 2.25, and H to O within 1.3.", "film's_making": "The film is modelled by 8 cubic, periodic and stoichiometric cells of 174 atoms, with no surface and no hydrogen of their own. A learned potential cooled each from a melt, at 10 K/ps from 1,900 to 700 K, at no pressure. r²SCAN relaxed the cells to zero pressure, though a cube keeps a shear stress of about 1 GPa, and aged them: it put a vacancy (neutral, and +2) or a proton at each O, or a hydride beside each metal atom, relaxed, undid that and relaxed again, and kept any form that was over 0.04 eV lower with no O–O or metal–metal bond. A wider search can still find lower ones. A sputtered or ALD film isn't made so, and its structure may differ.", "known_errors": "An initial-state shift can have the wrong sign beside a defect: in our first 450 or so defects, r²SCAN's hole added 0.4 to 1.0 eV at a hydroxyl, and took 0.3 to 1.0 eV from a metal with trapped electrons, 0.2 ± 0.1 from a hydride's metal and 0.1 ± 0.2 from an O beside a vacancy. Beside a charged defect that was alone, with no free carriers, the shifts would be roughly 0.2 eV higher for each positive charge and lower for each negative one, which can be 100% of them, and that isn't added. The few drawn atoms leave the zero of the shifts with a hole unsure by about 0.04 eV, or 8% of a shift of 0.5 eV. In five defects' cells, a cutoff of 600 eV or four k-points moved r²SCAN's shifts by at most 0.01 eV, or 2% of their mean size. Between gases, such shifts were within about 5% of those of PySCF with all electrons, though each metal had only two or three gases. No larger cell was tried, and no second code has repeated a film.", "lab_check": "Against hydroxyls' measured O 1s shifts in eight crystalline hydroxides and oxyhydroxides, r²SCAN's were 14% (0.16 eV) off on average, mostly too small, which passes our bar of 25%. LAK's and HSE06's were 12% off. In amorphous InGaZnO₄, ZnGa₂O₄ and ZnAl₂O₄, seven separations of O 1s from a metal's line, less the same in that metal's own oxide, were 92% (0.23 eV) off in r²SCAN, which misses that bar, though the sources themselves scatter by 0.1 to 0.3 eV. The shifts of metal–metal bonds in GaSe and InSe had the right sign and were 33% too small, but are too few for a test. No shift at a vacancy or a hydride was checked.", "series": "XPS shifts: oxygen vacancies in amorphous In–Ga–Zn oxide (In:Ga:Zn = 2:3:1)", "cell": {"name": "cell 1, site 162", "atoms_with_no_defect": "In24 Ga36 Zn12 O102", "side_Å": 13.03, "film's_density_g/cm³": 5.81}, "charge": "+2", "metals_about_the_vacant_site_in_the_perfect_film": "InGa2", "atoms_within_4_Å_of_the_defect_or_described_below,_by_their_numbers_in_this_cell,_xyz_in_Å": "the vacant site: 0.00 0.00 0.00; In 15: 1.04 -1.84 -0.18; O 132: 1.32 -0.40 1.61; Ga 37: 0.67 1.34 1.77; O 110: -1.00 -2.06 -0.62; O 135: 0.97 -0.76 -2.06; Ga 43: -2.13 -0.69 -1.15; O 144: -0.16 2.28 -1.18; Ga 27: 0.21 0.93 -2.45; O 128: -2.79 -0.02 0.41; O 78: 1.80 2.31 0.69; O 165: -1.66 0.44 -2.47; O 126: -1.01 1.85 2.27; O 79: 3.05 -1.14 -0.26; O 138: 2.20 1.49 -2.23; Ga 38: -2.75 1.25 1.74; Ga 42: 3.26 -0.35 1.39; Ga 58: 3.05 -0.12 -1.82; O 116: -1.41 -1.41 3.02; Ga 47: 1.65 3.04 -1.12; O 164: 1.15 -3.20 1.40", "atoms": [{"line": "O 1s of atom 135", "is": "the most changed O within 4 Å", "neighbours_(and_how_many_O_each_metal_has)": "Ga at 1.90 Å (5 O), Ga at 2.01 Å (5 O), In at 2.17 Å (6 O), Ga at 2.19 Å (5 O)", "from_the_defect_Å": 2.4, "in_the_perfect_film": "Ga at 1.84 Å (4 O), Ga at 2.03 Å (5 O), Ga at 2.16 Å (5 O), In at 2.25 Å (6 O)", "moved_from_there_Å": 0.4, "initial-state_shift_in_r²SCAN_eV": 0.05, "of_which_the_change_from_the_perfect_film_eV": -0.58, "shift_with_the_hole_eV": {"r²SCAN": 0.01, "LAK": 0.02, "HSE06": 0.02}}, {"line": "Ga 2p of atom 47", "is": "the most changed metal within 4 Å", "neighbours": "O at 1.95, 1.97, 1.97, 1.98, 2.02 and 2.07 Å; nearest metal Ga at 2.84 Å", "from_the_defect_Å": 3.64, "in_the_perfect_film": "O at 1.90, 1.91, 1.94, 1.97 and 1.97 Å; nearest metal Ga at 2.86 Å", "moved_from_there_Å": 0.25, "initial-state_shift_in_r²SCAN_eV": -0.38, "of_which_the_change_from_the_perfect_film_eV": -0.5, "shift_with_the_hole_eV": {"r²SCAN": -0.41, "LAK": -0.36, "HSE06": -0.44}}], "other_atoms_within_4_Å": {"columns": "the atom (and its neighbours), its distance from the defect in Å, its initial-state shift in r²SCAN, and the change in that from the perfect film, in eV", "rows": ["In 15 (6 O) 2.12 0.35 0.07", "O 132 (InGa2, was InGa2Zn) 2.12 0.52 0.11", "Ga 37 (4 O) 2.32 0.27 0.02", "O 110 (InGa2) 2.37 0.13 0.07", "Ga 43 (4 O) 2.52 0.27 0.28", "O 144 (InGa2) 2.57 -0.16 0.05", "Ga 27 (5 O) 2.63 -0.21 -0.23", "O 128 (InGa2) 2.82 -0.02 -0.30", "O 78 (Ga3) 3.01 -0.09 -0.38", "O 165 (InGa2) 3.01 0.22 0.16", "O 126 (Ga3) 3.09 0.90 0.05", "O 79 (InGa2) 3.27 0.09 0.02", "O 138 (Ga3Zn) 3.47 -0.05 -0.44", "Ga 38 (4 O) 3.48 0.20 -0.10", "Ga 42 (4 O) 3.56 0.23 0.22", "Ga 58 (5 O) 3.56 -0.37 0.15", "O 116 (In3) 3.62 -0.40 0.03", "O 164 (In2Ga) 3.68 0.13 -0.11"]}, "initial-state_shifts_in_r²SCAN_of_the_cell's_101_O": {"mean_change_from_the_perfect_film_of_the_12_within_4_Å_eV": -0.11, "greatest_eV": {"here": 1.03, "at_the_same_sites_in_the_perfect_film": 1.22}, "number_over_+0.8_eV": {"here": 3, "at_the_same_sites_in_the_perfect_film": 3}}, "rough_addition_to_the_shifts_beside_the_defect_if_it_were_alone,_with_no_background_or_free_carriers,_as_a_point_charge_in_the_film's_calculated_static_permittivity_eV": 0.4, "mean_seconds_for_one_hole_on_16_vCPUs,_with_the_last_two_starting_from_r²SCAN's_orbitals": {"the start in PBEsol": 342, "r²SCAN": 536, "LAK": 560, "HSE06": 2902}, "run_times": ["r²SCAN ground state, with core levels and field gradients, in VASP, 2 runs (173 to 174 atoms): 530 to 861 s each on 16 vCPUs (AMD EPYC).", "single points with a core hole in r²SCAN, then LAK, then HSE06, in VASP, 2 runs (173 atoms): 4,147 to 4,538 s each on 16 vCPUs (AMD EPYC, Intel Xeon).", "LAK ground state, with core levels and field gradients, in VASP (173 atoms): 788 s on 16 vCPUs (Intel Xeon).", "HSE06 ground state, with core levels and field gradients, in VASP (173 atoms): 4,245 s on 16 vCPUs (AMD EPYC)."]}